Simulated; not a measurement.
{"formula": "Pd6GaAl5", "space_group": "Immm", "property": "orbital make-up of the electronic states", "method": {"name": "r²SCAN, with Löwdin's projections of the states", "program": "our DFT code", "known_error": "In our tests on 61 crystals, our DFT code and VASP agreed within 0.05 eV on a centre and 1 point on a share nine times in ten, but another choice of orbitals often changes a share by 10 to 60% of itself, and typically moves a centre by 0.1 eV, or by 0.3 for an early metal's d and 0.7 for a metal's p."}, "notes": ["Our DFT code projects the states on free atoms' orbitals, made orthogonal by Löwdin's method, and our own script averages over energy, so counts and shares are approximate.", "A shell's centre is the mean energy of the middle 80% of its filled states, over all its element's atoms, and its marks are the means around their 10% and 90% points. Its count includes its share of the bonds, so a formally empty shell has one too.", "Energies are from the Fermi level, and states are counted down to −12 eV, or −17 for Ga 4s, Ga 4p and Al 3p. A shell may have gaps between its marks, so its centre is a mean and needn't be a level. Weight in a distant band can pull a mark far out, and the centre too.", "Densities of states are of both spins, and are converged to about 5%, except beside narrow peaks and in dips. Those at the Fermi level are averaged over about 0.1 eV, so beside a steep edge they take in its tail.", "The rest of the states lies in shells that aren't named, such as most elements' outer s, or in no orbital, as between the atoms. Most metals' empty p shells aren't projected on, so their neighbours' counts and shares take in part of that weight."], "values": {"filled_shells": {"Pd 4d": {"electrons_per_atom": 9.4, "centre_eV": -4.08, "lower_mark_eV": -6.0, "upper_mark_eV": -2.3}, "Ga 4s": {"electrons_per_atom": 1.0, "centre_eV": -7.95, "lower_mark_eV": -10.1, "upper_mark_eV": -2.7}, "Ga 4p": {"electrons_per_atom": 2.2, "centre_eV": -4.3, "lower_mark_eV": -8.0, "upper_mark_eV": -0.7}, "Al 3p": {"electrons_per_atom": 2.2, "centre_eV": -4.37, "lower_mark_eV": -8.2, "upper_mark_eV": -0.7}}, "states_at_the_fermi_level_per_eV_per_atom": 0.3, "mean_states_per_eV_per_atom_in_ranges_from_the_fermi_level": {"−1.5 to 0 eV": 0.39, "−0.3 to 0 eV": 0.31, "0 to 0.3 eV": 0.28, "0 to 1.5 eV": 0.23}, "shares_at_the_fermi_level_percent": {"Al 3p": 40, "Pd 4d": 33, "Ga 4p": 8, "Ga 4s": 2, "the rest": 17}, "states_at_the_fermi_level_per_eV_per_atom_of_its_element": {"Pd 4d": 0.2, "Ga 4s": 0.072, "Ga 4p": 0.31, "Al 3p": 0.29}}, "structure": {"cell": {"a": 4.31, "b": 6.131, "c": 12.934}, "sites": [["Pd", "4g", 0, 0.2518, 0], ["Pd", "8l", 0, 0.2492, 0.3324], ["Ga", "2b", 0, 0.5, 0.5], ["Al", "2c", 0.5, 0.5, 0], ["Al", "4i", 0, 0, 0.1677], ["Al", "4j", 0.5, 0, 0.3337]], "relaxed_in": "r²SCAN", "starting_structure": "a calculated one from the Alexandria database"}, "ground_state": {"method": "r²SCAN", "program": "our DFT code", "energy_above_hull_meV_per_atom": 45, "magnetic_order": "none"}, "notes_on_the_results": {"notes": ["Within 1.5 eV of the Fermi level the density of states, per eV and atom and averaged over about 0.1 eV, is highest (0.65) at −1.05 eV. It stays above half of that from −1.28 to −0.23 eV. Within 1.5 eV of the Fermi level it is lowest (0.16) at the lower end of that range."]}, "run_times": {"this_property": ["Our DFT code, r²SCAN single point with density of states (12 atoms, 9×9×9 k-mesh, 16×16×16 k-mesh for the density of states): 43 s on 16 vCPUs (AMD EPYC)."]}}